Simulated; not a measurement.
{"formula": "Dy2HfS5", "space_group": "Pnma", "property": "elastic stiffness", "method": {"name": "r²SCAN, from the stresses under strains of about 1% with the atoms relaxed, at 0 K", "program": "our DFT code", "known_error": "In our tests of r²SCAN on semiconductors and insulators without moments, the bulk modulus was typically 6% from the measured one (167 crystals), and the shear modulus 4%, mostly too high (57)."}, "notes": ["The constants are the independent ones, in Voigt's notation, with x along a and y in the plane of a and b.", "The first three moduli are a polycrystal's, as Hill's means of Reuss's and Voigt's bounds, and they give the sound speeds and the Debye temperature. The hydrostatic bulk modulus is a single crystal's, in the limit of zero pressure. The minimum conductivity is Cahill's estimate of what vibrations alone would carry in the same solid fully disordered, at high temperature, and isn't the crystal's.", "An elastically stable crystal can still have unstable vibrations.", "With 4f held in the core, any softening from those electrons' order or their response to a strain is left out. In our tests on 19 such crystals of trivalent lanthanides, eight of them elements, the bulk modulus was typically 4% from the measured one.", "The values leave out spin–orbit coupling.", "The remaining notes are on the crystal's structure and ground state.", "Dy is calculated as trivalent, with its 4f electrons held in the core, so their moment and levels are left out. Its PAW file is pslibrary's, regenerated with an added f projector that was set by agreement with VASP.", "The gap in r²SCAN is typically 20 to 30% too narrow, by our tests.", "The ground state's values with spin–orbit coupling are our DFT code's without it, plus the changes that VASP finds in r²SCAN, since our DFT code can't add it with our PAW files that hold 4f electrons in the core."], "values": {"bulk_modulus_GPa": 93.9, "shear_modulus_GPa": 51.0, "young_modulus_GPa": 129, "poisson_ratio": 0.27, "elastically_stable": true, "elastic_constants_GPa": {"C11": 137, "C12": 70.9, "C13": 57.1, "C22": 179, "C23": 61.8, "C33": 156, "C44": 56.0, "C55": 53.8, "C66": 52.8}, "density_g_per_cm3": 6.84, "hydrostatic_bulk_modulus_GPa": 93.2, "bulk_modulus_bounds_GPa": [93.2, 94.6], "shear_modulus_bounds_GPa": [50.6, 51.3], "universal_anisotropy_index": 0.09, "bulk_over_shear_modulus": 1.84, "young_moduli_along_x_y_z_GPa": [101, 134, 125], "linear_compressibilities_along_x_y_z_per_TPa": [4.39, 2.54, 3.8], "longitudinal_sound_speed_km_per_s": 4.86, "transverse_sound_speed_km_per_s": 2.73, "mean_sound_speed_km_per_s": 3.04, "debye_temperature_K": 332, "minimum_lattice_thermal_conductivity_W_per_m_K": 0.78}, "structure": {"cell": {"a": 11.524, "b": 7.719, "c": 7.243}, "sites": [["Dy", "8d", 0.1787, 0.0026, 0.0218], ["Hf", "4c", 0.4946, 0.25, 0.0751], ["S", "4c", 0.2073, 0.25, 0.3105], ["S", "4c", 0.3188, 0.25, 0.8324], ["S", "4c", 0.4966, 0.25, 0.4473], ["S", "8d", 0.0936, 0.0358, 0.6605]], "relaxed_in": "r²SCAN", "starting_structure": "a calculated one from the Materials Project"}, "ground_state": {"method": "r²SCAN", "program": "our DFT code", "energy_above_hull_meV_per_atom": 5, "magnetic_order_without_4f_moments": "none"}, "run_times": {"this_property": ["Our DFT code, r²SCAN relaxation in a fixed cell for the elastic constants, 7 runs (32 atoms, 36 k-points): from 18 s (3 steps) to 67 s (5 steps) on 16 vCPUs (AMD EPYC), summing to 3.8 min."]}}